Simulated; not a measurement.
{"formula": "SrPbSnBr6", "space_group": "P4_2nm", "property": "relaxed structure and formation energy", "method": {"name": "r²SCAN+rVV10", "program": "dft"}, "notes": ["A learned potential took the relaxation's first steps, and DFT finished it. No distortion of lower symmetry was looked for, except any that an order of spins or orbitals brings, so the crystal may be unstable against one.", "The values with spin–orbit coupling rest on a further run, with no atom moved. All the others leave it out. In our tests on four compounds of Pb, formation energies lay 0.12 eV per atom below measured enthalpies on average without the coupling, and 0.03 below with it.", "The hull is built from a list of measured and predicted phases of these elements, in the same method. Most of those were relaxed by a learned potential and then loosely by DFT, which in a few left the potential's cell as it was.", "Without spin–orbit coupling, which lowers free atoms of Tl, Pb, Bi and Po, the cohesive energy is too high.", "A label such as Br1 counts that element's sites, in the structure's order.", "Our list of phases has no other structure of this formula, so none was compared.", "Without spin–orbit coupling, the gap in r²SCAN+rVV10 of a halide of Tl or Pb is typically about 10% too narrow.", "With spin–orbit coupling a gap in r²SCAN+rVV10 is usually too narrow, so it needn't be nearer the real one than the gap without."], "structure": {"cell": {"a": 7.022, "c": 13.648}, "sites": [["Sr", "2a", 0, 0, 0], ["Pb", "2a", 0, 0, 0.3326], ["Sn", "2a", 0, 0, 0.667], ["Br", "4c", 0.1964, 0.1964, 0.5022], ["Br", "4c", 0.197, 0.197, 0.8293], ["Br", "4c", 0.2016, 0.2016, 0.168]], "relaxed_in": "r²SCAN+rVV10", "before_relaxation": {"source": "a calculated one from the Alexandria database", "space_group": "P4_2nm", "cell": {"a": 7.135, "c": 13.833}, "sites": [["Sr", "2a", 0, 0, 0], ["Pb", "2a", 0, 0, 0.3323], ["Sn", "2a", 0, 0, 0.6672], ["Br", "4c", 0.1954, 0.1954, 0.5022], ["Br", "4c", 0.1962, 0.1962, 0.8296], ["Br", "4c", 0.2007, 0.2007, 0.1679]]}}, "values": {"formation_energy_eV_per_atom": -1.374, "energy_above_hull_meV_per_atom": 63, "cohesive_energy_eV_per_atom": 3.31, "band_gap_eV": 3.04, "gap_is_direct": false, "least_direct_gap_eV": 3.07, "density_g_per_cm3": 4.41, "volume_Å3_per_atom": 37.39, "magnetic_order": "none", "formation_energy_with_spin_orbit_eV_per_atom": -1.336, "band_gap_with_spin_orbit_eV": 2.41, "least_direct_gap_with_spin_orbit_eV": 2.55, "dimensions_of_bonding": 3, "is_polar": true, "nearest_neighbours_Å": {"Sn–Br": 2.96, "Pb–Br": 3.01, "Sr–Br": 3.01}, "neighbours": {"Sr": "6 Br (2 at 3.01 and 4 at 3.04 Å) [SrBr₆ octahedron, angles 80 to 99°]", "Pb": "6 Br (4 at 3.01 and 2 at 3.03 Å) [PbBr₆ octahedron, angles 80 to 98°]", "Sn": "6 Br (4 at 2.96 and 2 at 2.98 Å) [SnBr₆ octahedron, angles 82 to 98°]", "Br1": "1 Sn at 2.98 Å, 1 Sr at 3.01 Å and 1 Pb at 3.03 Å", "Br2": "1 Sn at 2.96 Å, 1 Pb at 3.01 Å and 1 Sr at 3.04 Å", "Br3": "1 Sn at 2.96 Å, 1 Pb at 3.01 Å and 1 Sr at 3.04 Å"}, "lowest_mixture_of_other_formulas": [{"formula": "PbBr2", "space_group": "Pnma", "share_of_atoms": 0.333, "formation_energy_eV_per_atom": -1.055, "structure_is_from": "the Materials Project"}, {"formula": "SnBr2", "space_group": "Pnma", "share_of_atoms": 0.333, "formation_energy_eV_per_atom": -0.832, "structure_is_from": "the Materials Project"}, {"formula": "SrBr2", "space_group": "P4/n", "share_of_atoms": 0.333, "formation_energy_eV_per_atom": -2.424, "structure_is_from": "the Materials Project"}], "energy_above_that_mixture_meV_per_atom": 63}, "notes_on_the_results": {"notes": ["Through its 6 Br, Sr shares edges with 1 Pb and 1 Sn, and corners with 4 Pb and 4 Sn. Through its 6 Br, Pb shares edges with 1 Sr and 1 Sn, and corners with 4 Sr and 4 Sn. Through its 6 Br, Sn shares edges with 1 Sr and 1 Pb, and corners with 4 Sr and 4 Pb.", "The formation energy is relative to fcc Sr (ferromagnetic in r²SCAN+rVV10, unlike the real metal; the moments lower that metal by about 8 meV per Sr atom), fcc Pb, grey Sn and solid Br₂.", "No moments survive from a start with parallel spins.", "The band gap is indirect, from Γ to a point near k = (0.15, 0.15, 0). At their nearest, the two edges' k-points lie 0.19 Å⁻¹ apart. The least direct gap lies at Γ. Here k is in the reciprocal axes of the conventional cell."], "on_the_method": {"known_error": "On compounds with a large volume per atom in our tests, it missed measured formation enthalpies by 0.06 eV per atom and volumes by 1.7% on average. Its competing phases and elements may have used any of our builds. Put on one zero, their energies agreed within 0.13 meV per atom in nine of ten, but about one magnetic run in fifty ended in another state."}}, "run_times": {"relaxation_and_ground_state": ["The learned potential PET-MAD, first guess at the structure, which DFT may not use (18 atoms): 8 s on 4 vCPUs (AMD EPYC).", "r²SCAN+rVV10 single point, 2 runs (18 atoms): 10 s (8 k-points) and 25 s (16 k-points, spin-polarised) on 4 vCPUs.", "r²SCAN+rVV10 relaxation, 2 runs (18 atoms): 11 s (16 k-points, 5 steps) and 15 s (64 k-points, 2 steps) on 16 vCPUs (Intel Xeon).", "r²SCAN+rVV10 single point with band energies, 2 runs (18 atoms, 16 k-points): 14 s (bands at 10 k-points) and 22 s (bands at 23 k-points) on 16 vCPUs (Intel Xeon).", "r²SCAN+rVV10+SOC single point with band energies, 2 runs (18 atoms, 8 k-points): 20 s (with a search for the band edges over many further k-points) and 37 s (bands at 12 k-points) on 16 vCPUs (Intel Xeon).", "Together these used 35 vCPU-minutes."]}}